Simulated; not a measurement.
{"formula": "Cr2GaC", "space_group": "P6_3/mmc", "property": "lattice thermal conductivity", "of": {"temperature_K": 300}, "method": {"name": "the phonons' Boltzmann equation with three-phonon, four-phonon and isotope scattering but none by electrons or spins, and wave-like tunnelling between branches, on forces from r²SCAN", "program": "The DFT code, phono3py 4.13 and FourPhonon 1.3, with our own scripts for the force constants", "known_error": "In our test on six metals, against the lattice's part in published calculations that have the electrons' scattering, three came within 15% and three were about 2 to 4 times too high, and four carbides and nitrides that we checked for their high values were 4 to 9 times too high."}, "notes": ["The crystal is taken as perfectly ordered, and any mixing of its elements on one kind of site, as in a solid solution, would usually lower the conductivity, and greatly if their masses differ widely.", "The conductivity is a mean over directions, for the perfect lattice as it is at 0 K, whether or not that survives to this temperature.", "The force constants were fitted to the forces in 78 randomly displaced supercells, without the long-range forces of Born charges, which need a gap.", "The forces are those of its antiferromagnetic order at 0 K. Heat that the spins carry is left out, and so is their scattering of phonons.", "In r²SCAN the crystal has no gap, or one of under 0.1 eV. Heat that electrons carry, which is most of a good metal's, is left out, and so is their scattering of phonons. In our test, InAs, InSb and black phosphorus, whose calculated gaps are under 0.1 eV, came within 13% of their measured conductivities. Cu, TiC and θ-TaN came within 15% of the lattice's part in published calculations that have that scattering, but W was 4 times as high. Al was about 2 to 3.5 times as high as published even without it.", "The strongest bonds set the cubic forces' share, which says little of a loosely held atom.", "The carriers' medians are weighted by the heat that each mode carries, and that of the free path needn't be the product of the other two. These medians follow whichever modes still carry the heat, so more scattering can raise them.", "Branches are counted from the lowest at each wavevector.", "The phonons' mesh has 1,445 wavevectors, and a listed mode's share of the heat is that of all its equivalent wavevectors together. The modes nearest Γ also stand for the longer waves that the mesh misses, so their shares, and those of the lowest frequencies, depend on the mesh.", "Tunnelling between branches is in the conductivity, and is left out of the shares of the heat and of the medians. Tunnelling isn't calculated again for any figure in grains, with one isotope or without four-phonon scattering.", "The grains' walls are taken to scatter every phonon.", "The heat capacity and the diffusivity too are the vibrations' alone.", "The supercells' electrons are smeared by 0.2 eV, which weakens any anomaly that comes from the Fermi surface.", "Wavevectors q are in the reciprocal axes of the conventional cell.", "The remaining notes are on the crystal's structure and ground state.", "r²SCAN can give a metal moments that are too large, or that the real one lacks, and can choose the wrong order."], "values": {"conductivity_W_per_m_K": 14, "conductivity_by_axis_W_per_m_K": {"a": 16, "b": 16, "c": 9.8}, "isotopically_pure_conductivity_W_per_m_K": 14, "conductivity_in_100_nm_grains_W_per_m_K": 9.3, "lattice_thermal_diffusivity_mm2_per_s": 4.8, "isochoric_heat_capacity_MJ_per_m3_K": 2.81, "heat_carriers": {"median_free_path_nm": 23, "median_speed_km_per_s": 3.0, "median_lifetime_ps": 7.4, "percent_of_heat_capacity_that_carries_half_the_heat": 3.1}, "frequency_below_which_heat_is_carried_cm-1": {"50%": 109, "90%": 217}, "percent_of_heat_by_frequency_cm-1": {"0 to 50": 21, "50 to 75": 14, "75 to 100": 11, "100 to 125": 9, "125 to 150": 8, "150 to 175": 10, "175 to 200": 10, "200 to 225": 8, "225 to 250": 4, "over 250": 4}, "percent_of_heat_by_branch": {"1": 14, "2": 15, "3": 16, "4": 6, "5": 8, "6": 4, "7 to 24": 37}, "modes_that_carry_the_most_heat": [{"branch": 3, "at": "q = (1/17, 0, 1/5)", "equivalent_wavevectors": 12, "frequency_cm-1": 57, "speed_km_per_s": 5.8, "lifetime_ps": 30, "percent_of_heat": 4.3}, {"branch": 3, "at": "q = (1/17, 0, 0)", "equivalent_wavevectors": 6, "frequency_cm-1": 47, "speed_km_per_s": 5.8, "lifetime_ps": 43, "percent_of_heat": 3.9}, {"branch": 2, "at": "q = (1/17, 0, 1/5)", "equivalent_wavevectors": 12, "frequency_cm-1": 36, "speed_km_per_s": 3.7, "lifetime_ps": 56, "percent_of_heat": 3.3}, {"branch": 3, "at": "q = (0, 0, 1/5)", "equivalent_wavevectors": 2, "frequency_cm-1": 35, "speed_km_per_s": 6.4, "lifetime_ps": 89, "percent_of_heat": 2.2}, {"branch": 1, "at": "q = (1/17, 0, 1/5)", "equivalent_wavevectors": 12, "frequency_cm-1": 33, "speed_km_per_s": 3.5, "lifetime_ps": 40, "percent_of_heat": 2.1}, {"branch": 2, "at": "q = (1/17, 0, 2/5)", "equivalent_wavevectors": 12, "frequency_cm-1": 51, "speed_km_per_s": 3.6, "lifetime_ps": 45, "percent_of_heat": 2.0}, {"branch": 1, "at": "q = (1/17, 0, 0)", "equivalent_wavevectors": 6, "frequency_cm-1": 27, "speed_km_per_s": 3.4, "lifetime_ps": 62, "percent_of_heat": 1.9}, {"branch": 2, "at": "q = (1/17, 0, 0)", "equivalent_wavevectors": 6, "frequency_cm-1": 28, "speed_km_per_s": 3.7, "lifetime_ps": 52, "percent_of_heat": 1.9}], "heat_capacity_weighted_anharmonic_linewidth_percent_of_frequency": 0.79, "cubic_forces_at_classical_thermal_displacements_percent_of_harmonic": 14, "four_phonon_percent_of_heat_carrying_phonons_scattering": 7, "tunnelling_percent_of_conductivity": 1}, "structure": {"cell": {"a": 2.963, "c": 12.474}, "sites": [["Cr", "4f", "1/3", "2/3", 0.5834], ["Ga", "2c", "1/3", "2/3", 0.25], ["C", "2a", 0, 0, 0]], "relaxed_in": "r²SCAN", "starting_structure": "a calculated one from the Materials Project"}, "ground_state": {"method": "r²SCAN", "program": "dft", "energy_above_hull_meV_per_atom": 0, "magnetic_order": "antiferromagnetic"}, "notes_on_the_results": {"notes": ["The conductivity would be 9% higher without four-phonon scattering, and 6% lower in the relaxation-time approximation.", "Our own correction for the longest sound waves, which phono3py's mesh samples poorly, gives 9% of the conductivity.", "A separate calculation of its harmonic spectrum, by frozen waves, found no imaginary mode at its own wavevectors."]}, "run_times": {"this_property": ["Drawing of randomly displaced supercells: 1 s on 4 vCPUs (AMD EPYC).", "r²SCAN single point, 82 runs (spin-polarised): from 32 s (24 atoms, 50 k-points) to 6.7 min (40 atoms, 105 k-points) on 16 vCPUs, summing to 2.5 h.", "phono3py and FourPhonon, phonon Boltzmann transport with three-phonon scattering and randomly sampled four-phonon processes, after a fit of force constants to given forces (8 atoms, 1,445 three-phonon q-points): 3.3 min on 16 vCPUs (Intel Xeon).", "Together these used 41 vCPU-hours."]}}